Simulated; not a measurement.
{"formula": "AgSnO(AsO4)", "space_group": "C2/c", "property": "band gap under pressure", "method": {"name": "r²SCAN, from cells of slightly less and more volume with the shape and atoms relaxed, at 0 K", "program": "dft", "known_error": "In our tests of r²SCAN on nine mostly stiff crystals without moments, the gap's dE/d ln V was on average 1.0 eV from the measured one and its dE/dP 7 meV per GPa, though a soft crystal's error per GPa can be many times that."}, "notes": ["The slopes leave out spin–orbit coupling, which can change them.", "The remaining notes are on the crystal's structure and ground state.", "r²SCAN puts Cu's and Ag's filled d levels too high, so such a compound's gap is typically 0.8 to 1.5 eV too narrow, and can close."], "caution": "Some of these results are doubtful; see the notes after them.", "structure": {"cell": {"a": 6.998, "b": 9.05, "c": 7.32, "beta": 114.95}, "sites": [["Ag", "4e", 0, 0.3321, 0.25], ["Sn", "4a", 0, 0, 0], ["As", "4e", 0, 0.6819, 0.25], ["O", "4e", 0, 0.0788, 0.25], ["O", "8f", 0.1032, 0.2114, 0.6235], ["O", "8f", 0.1838, 0.4315, 0.9159]], "relaxed_in": "r²SCAN", "starting_structure": "a calculated one from the Alexandria database"}, "values": {"gap_slope_with_pressure_meV_per_GPa": 22.9, "gap_slope_with_log_volume_eV": -2.18, "least_direct_gap_slope_with_log_volume_eV": null, "hydrostatic_bulk_modulus_GPa": 95.3}, "ground_state": {"method": "r²SCAN", "program": "dft", "energy_above_hull_meV_per_atom": 2, "band_gap_eV": 1.08, "band_gap_with_spin_orbit_eV": 1.03, "magnetic_order": "none"}, "notes_on_the_results": {"notes": ["With 2% less and more volume (steps of 0.02 in ln V), and the shape and atoms relaxed, the pressure changes by +2.01 and −1.81 GPa, which is a bulk modulus of 95.3 GPa. Each 1% of volume changes a by 0.65%, b by 0.11% and c by 0.37%, and the angles too.", "The r²SCAN gap changes by +40 meV when squeezed and by −47 meV when stretched, so dE/d ln V is −2.18 eV and dE/dP is 22.9 meV per GPa.", "The least direct gap changes by +17 meV when squeezed and by −31 meV when stretched. Those make no single slope. The squeezed side alone gives a dE/d ln V of −0.84 eV and the stretched side −1.55, and neither counts as a result."]}, "run_times": {"this_property": ["r²SCAN relaxation in a fixed cell, 7 runs (16 atoms, 175 k-points): from 11 s (2 steps) to 26 s (5 steps) on 16 vCPUs (AMD EPYC), summing to 2.2 min.", "r²SCAN single point with band energies, 3 runs (16 atoms): from 7 s (45 k-points, bands at 59 k-points) to 13 s (45 k-points, bands at 60 k-points) on 16 vCPUs (AMD EPYC), summing to 30 s.", "Together these used 43 vCPU-minutes."]}}